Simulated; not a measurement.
{"series": "Exchange of hydroxide, oxide or water for L, with a charge of 0, to give Sn(IV) with 1 × L, at a net charge of 0", "what_changes": "the ligand L", "about": "These values are gathered from the members' own records, and the series may have further members that aren't given here. A pair of members is compared in the methods that have both. The methods disagree on it if two put it in opposite orders, each by more than any stated margin, and it's otherwise too close to tell if one is within that margin. Signs are counted likewise. A percentage is null where the mean size is within the margin. Agreement between methods doesn't show that they're right.", "quantities": [{"quantity": "log₁₀ K of exchange, with 12 outer waters", "methods_and_checks": ["Single points in def2-TZVPD and SMD water, with any CCSD(T) in a local approximation (DLPNO) and near its basis limit, on B3LYP-D4's structures and vibrations of the lowest forms that a learned potential proposed, at 25 °C. Any CCSD(T) has ωB97M-V's outer waters. All methods share their arrangements, which scatter by about 6 kJ/mol a solute, so small differences between members may be chance. We found too few measured constants of this sort to check it. As a rough guide, this is the check of our binding constants. Against 553 binding constants that were measured, or follow from measured constants, ωB97M-V's values with 12 outer waters were 2.5 powers of ten off on average (50% of their mean size), with a mean error of +1.8."], "members": [{"member": "1-hydroxyethane-1,1-diphosphonate, as C₂H₈O₇P₂", "note": "[Sn(OH)₄(H₂O)₂] + C₂H₈O₇P₂ ⇌ [Sn(C₂H₆O₇P₂)(OH)₂(H₂O)₂] + 2 H₂O.", "ωB97M-V": 5.9, "PBE0-D3(BJ)": 6.1, "r²SCAN-D4": 3.9}, {"member": "acetate, as C₂H₄O₂", "note": "[Sn(OH)₄(H₂O)₂] + C₂H₄O₂ ⇌ [Sn(C₂H₃O₂)(OH)₃(H₂O)₂] + H₂O.", "ωB97M-V": 4.0, "PBE0-D3(BJ)": 3.5, "r²SCAN-D4": 3.2, "CCSD(T)": 3.9}, {"member": "acetylacetonate, as C₅H₈O₂", "note": "[Sn(OH)₄(H₂O)₂] + C₅H₈O₂ ⇌ [Sn(C₅H₇O₂)(OH)₃(H₂O)] + 2 H₂O.", "ωB97M-V": 4.1, "PBE0-D3(BJ)": 6.0, "r²SCAN-D4": 6.1, "CCSD(T)": 3.9}, {"member": "ammonia, as NH₃", "note": "[Sn(OH)₄(H₂O)₂] + NH₃ ⇌ [Sn(NH₃)(OH)₄(H₂O)] + H₂O.", "ωB97M-V": 5.8, "PBE0-D3(BJ)": 5.6, "r²SCAN-D4": 4.7, "CCSD(T)": 6.0}, {"member": "catecholate, as C₆H₆O₂", "note": "[Sn(OH)₄(H₂O)₂] + C₆H₆O₂ ⇌ [Sn(C₆H₄O₂)(OH)₂(H₂O)₂] + 2 H₂O.", "ωB97M-V": 5.4, "PBE0-D3(BJ)": 7.2, "r²SCAN-D4": 5.7, "CCSD(T)": 6.8}, {"member": "citrate, as C₆H₈O₇", "note": "[Sn(OH)₄(H₂O)₂] + C₆H₈O₇ ⇌ [Sn(C₆H₆O₇)(OH)₂(H₂O)₂] + 2 H₂O.", "ωB97M-V": 5.6, "PBE0-D3(BJ)": 7.0, "r²SCAN-D4": 4.7}, {"member": "ethylenediaminetetraacetate, as C₁₀H₁₆N₂O₈", "note": "[Sn(OH)₄(H₂O)₂] + C₁₀H₁₆N₂O₈ ⇌ [Sn(C₁₀H₁₂N₂O₈)(H₂O)₂] + 4 H₂O.", "ωB97M-V": 16.1, "PBE0-D3(BJ)": 15.5, "r²SCAN-D4": 13.4}, {"member": "fluoride, as HF", "note": "[Sn(OH)₄(H₂O)₂] + HF ⇌ [SnF(OH)₃(H₂O)₂] + H₂O.", "ωB97M-V": 3.8, "PBE0-D3(BJ)": 3.4, "r²SCAN-D4": 2.6, "CCSD(T)": 3.5}, {"member": "glycinate, as C₂H₅NO₂", "note": "[Sn(OH)₄(H₂O)₂] + C₂H₅NO₂ ⇌ [Sn(C₂H₄NO₂)(OH)₃(H₂O)] + 2 H₂O.", "ωB97M-V": 4.0, "PBE0-D3(BJ)": 4.4, "r²SCAN-D4": 2.5, "CCSD(T)": 4.6}, {"member": "hydroxylamine, as NH₂OH", "note": "[Sn(OH)₄(H₂O)₂] + NH₂OH ⇌ [Sn(NH₂OH)(OH)₄(H₂O)] + H₂O.", "ωB97M-V": 0.9, "PBE0-D3(BJ)": 1.4, "r²SCAN-D4": 0.0, "CCSD(T)": 1.1}, {"member": "malonate, as C₃H₄O₄", "note": "[Sn(OH)₄(H₂O)₂] + C₃H₄O₄ ⇌ [Sn(C₃H₂O₄)(OH)₂(H₂O)₂] + 2 H₂O.", "ωB97M-V": 6.3, "PBE0-D3(BJ)": 6.8, "r²SCAN-D4": 5.6, "CCSD(T)": 6.8}, {"member": "oxalate, as C₂H₂O₄", "note": "[Sn(OH)₄(H₂O)₂] + C₂H₂O₄ ⇌ [Sn(C₂O₄)(OH)₂(H₂O)₂] + 2 H₂O.", "ωB97M-V": 7.7, "PBE0-D3(BJ)": 8.2, "r²SCAN-D4": 6.0, "CCSD(T)": 8.7}, {"member": "peroxide, as H₂O₂", "note": "[Sn(OH)₄(H₂O)₂] + H₂O₂ ⇌ [Sn(HO₂)(OH)₃(H₂O)₂] + H₂O.", "ωB97M-V": -0.1, "PBE0-D3(BJ)": 0.4, "r²SCAN-D4": -0.2, "CCSD(T)": -0.1}, {"member": "phosphate, as H₃PO₄", "note": "[Sn(OH)₄(H₂O)₂] + H₃PO₄ ⇌ [Sn(H₂PO₄)(OH)₃(H₂O)₂] + H₂O.", "ωB97M-V": 3.8, "PBE0-D3(BJ)": 2.3, "r²SCAN-D4": 0.8, "CCSD(T)": 4.2}, {"member": "silicate, as H₄SiO₄", "note": "[Sn(OH)₄(H₂O)₂] + H₄SiO₄ ⇌ [Sn(H₃SiO₄)(OH)₃(H₂O)₂] + H₂O.", "ωB97M-V": 0.7, "PBE0-D3(BJ)": -0.1, "r²SCAN-D4": -1.2, "CCSD(T)": 0.8}], "agreement": {"margin": 0.5, "all methods": {"on_each_member's_sign": {"agree": 12, "disagree": 1, "too_close_to_tell": 2}, "on_each_pair's_order": {"agree": 74, "disagree": 7, "too_close_to_tell": 24}}, "PBE0-D3(BJ) against ωB97M-V": {"on_each_member's_sign": {"agree": 13, "disagree": 0, "too_close_to_tell": 2}, "on_each_pair's_order": {"agree": 81, "disagree": 0, "too_close_to_tell": 24}, "mean_difference": 0.247, "mean_absolute_difference_as_percent_of_the_mean_size": 15.8, "mean_absolute_difference_in_changes_between_members_as_percent_of_their_mean_size": 28.7}, "r²SCAN-D4 against ωB97M-V": {"on_each_member's_sign": {"agree": 12, "disagree": 1, "too_close_to_tell": 2}, "on_each_pair's_order": {"agree": 75, "disagree": 4, "too_close_to_tell": 26}, "mean_difference": -1.08, "mean_absolute_difference_as_percent_of_the_mean_size": 28.0, "mean_absolute_difference_in_changes_between_members_as_percent_of_their_mean_size": 35.5}, "CCSD(T) against ωB97M-V": {"on_each_member's_sign": {"agree": 11, "disagree": 0, "too_close_to_tell": 1}, "on_each_pair's_order": {"agree": 52, "disagree": 0, "too_close_to_tell": 14}, "mean_difference": 0.317, "mean_absolute_difference_as_percent_of_the_mean_size": 10.7, "mean_absolute_difference_in_changes_between_members_as_percent_of_their_mean_size": 21.1}}}, {"quantity": "log₁₀ K of exchange, with no outer waters", "methods_and_checks": ["Single points in def2-TZVPD and SMD water, with any CCSD(T) in a local approximation (DLPNO) and near its basis limit, on B3LYP-D4's structures and vibrations of the lowest forms that a learned potential proposed, at 25 °C. Each species' form was chosen by ωB97M-V, allowing for outer waters, and so needn't be its lowest without them, or in another method. We found too few measured constants of this sort to check it. As a rough guide, this is the check of our binding constants. Against 553 binding constants that were measured, or follow from measured constants, ωB97M-V's values with no outer waters were 9.3 powers of ten off on average (185% of their mean size), with a mean error of +9.3."], "members": [{"member": "1-hydroxyethane-1,1-diphosphonate, as C₂H₈O₇P₂", "note": "[Sn(OH)₄(H₂O)₂] + C₂H₈O₇P₂ ⇌ [Sn(C₂H₆O₇P₂)(OH)₂(H₂O)₂] + 2 H₂O.", "ωB97M-V": 15.1, "PBE0-D3(BJ)": 15.9, "r²SCAN-D4": 15.0, "LC-ωPBE-D3(BJ)": 16.8}, {"member": "acetate, as C₂H₄O₂", "note": "[Sn(OH)₄(H₂O)₂] + C₂H₄O₂ ⇌ [Sn(C₂H₃O₂)(OH)₃(H₂O)₂] + H₂O.", "ωB97M-V": 1.9, "PBE0-D3(BJ)": 2.6, "r²SCAN-D4": 2.7, "LC-ωPBE-D3(BJ)": 2.2, "CCSD(T)": 1.8}, {"member": "acetylacetonate, as C₅H₈O₂", "note": "[Sn(OH)₄(H₂O)₂] + C₅H₈O₂ ⇌ [Sn(C₅H₇O₂)(OH)₃(H₂O)] + 2 H₂O.", "ωB97M-V": 4.8, "PBE0-D3(BJ)": 6.7, "r²SCAN-D4": 7.3, "LC-ωPBE-D3(BJ)": 4.2, "CCSD(T)": 4.6}, {"member": "ammonia, as NH₃", "note": "[Sn(OH)₄(H₂O)₂] + NH₃ ⇌ [Sn(NH₃)(OH)₄(H₂O)] + H₂O.", "ωB97M-V": 5.5, "PBE0-D3(BJ)": 6.2, "r²SCAN-D4": 5.6, "LC-ωPBE-D3(BJ)": 6.4, "CCSD(T)": 5.6}, {"member": "catecholate, as C₆H₆O₂", "note": "[Sn(OH)₄(H₂O)₂] + C₆H₆O₂ ⇌ [Sn(C₆H₄O₂)(OH)₂(H₂O)₂] + 2 H₂O.", "ωB97M-V": 4.7, "PBE0-D3(BJ)": 5.4, "r²SCAN-D4": 5.3, "LC-ωPBE-D3(BJ)": 5.5, "CCSD(T)": 6.1}, {"member": "citrate, as C₆H₈O₇", "note": "[Sn(OH)₄(H₂O)₂] + C₆H₈O₇ ⇌ [Sn(C₆H₆O₇)(OH)₂(H₂O)₂] + 2 H₂O.", "ωB97M-V": 7.6, "PBE0-D3(BJ)": 9.3, "r²SCAN-D4": 8.4, "LC-ωPBE-D3(BJ)": 9.4}, {"member": "ethylenediaminetetraacetate, as C₁₀H₁₆N₂O₈", "note": "[Sn(OH)₄(H₂O)₂] + C₁₀H₁₆N₂O₈ ⇌ [Sn(C₁₀H₁₂N₂O₈)(H₂O)₂] + 4 H₂O.", "ωB97M-V": 24.3, "PBE0-D3(BJ)": 24.2, "r²SCAN-D4": 22.7, "LC-ωPBE-D3(BJ)": 25.5}, {"member": "fluoride, as HF", "note": "[Sn(OH)₄(H₂O)₂] + HF ⇌ [SnF(OH)₃(H₂O)₂] + H₂O.", "ωB97M-V": 8.4, "PBE0-D3(BJ)": 8.3, "r²SCAN-D4": 8.8, "LC-ωPBE-D3(BJ)": 8.9, "CCSD(T)": 8.1}, {"member": "glycinate, as C₂H₅NO₂", "note": "[Sn(OH)₄(H₂O)₂] + C₂H₅NO₂ ⇌ [Sn(C₂H₄NO₂)(OH)₃(H₂O)] + 2 H₂O.", "ωB97M-V": 8.7, "PBE0-D3(BJ)": 9.1, "r²SCAN-D4": 7.6, "LC-ωPBE-D3(BJ)": 9.6, "CCSD(T)": 9.3}, {"member": "hydroxylamine, as NH₂OH", "note": "[Sn(OH)₄(H₂O)₂] + NH₂OH ⇌ [Sn(NH₂OH)(OH)₄(H₂O)] + H₂O.", "ωB97M-V": 3.3, "PBE0-D3(BJ)": 4.5, "r²SCAN-D4": 4.0, "LC-ωPBE-D3(BJ)": 4.2, "CCSD(T)": 3.5}, {"member": "malonate, as C₃H₄O₄", "note": "[Sn(OH)₄(H₂O)₂] + C₃H₄O₄ ⇌ [Sn(C₃H₂O₄)(OH)₂(H₂O)₂] + 2 H₂O.", "ωB97M-V": 5.8, "PBE0-D3(BJ)": 6.5, "r²SCAN-D4": 6.0, "LC-ωPBE-D3(BJ)": 6.8, "CCSD(T)": 6.3}, {"member": "oxalate, as C₂H₂O₄", "note": "[Sn(OH)₄(H₂O)₂] + C₂H₂O₄ ⇌ [Sn(C₂O₄)(OH)₂(H₂O)₂] + 2 H₂O.", "ωB97M-V": 10.6, "PBE0-D3(BJ)": 11.0, "r²SCAN-D4": 10.4, "LC-ωPBE-D3(BJ)": 11.6, "CCSD(T)": 11.6}, {"member": "peroxide, as H₂O₂", "note": "[Sn(OH)₄(H₂O)₂] + H₂O₂ ⇌ [Sn(HO₂)(OH)₃(H₂O)₂] + H₂O.", "ωB97M-V": -1.3, "PBE0-D3(BJ)": -0.9, "r²SCAN-D4": -0.2, "LC-ωPBE-D3(BJ)": -1.5, "CCSD(T)": -1.3}, {"member": "phosphate, as H₃PO₄", "note": "[Sn(OH)₄(H₂O)₂] + H₃PO₄ ⇌ [Sn(H₂PO₄)(OH)₃(H₂O)₂] + H₂O.", "ωB97M-V": 7.0, "PBE0-D3(BJ)": 7.9, "r²SCAN-D4": 7.6, "LC-ωPBE-D3(BJ)": 8.0, "CCSD(T)": 7.4}, {"member": "silicate, as H₄SiO₄", "note": "[Sn(OH)₄(H₂O)₂] + H₄SiO₄ ⇌ [Sn(H₃SiO₄)(OH)₃(H₂O)₂] + H₂O.", "ωB97M-V": 1.7, "PBE0-D3(BJ)": 2.1, "r²SCAN-D4": 2.0, "LC-ωPBE-D3(BJ)": 2.1, "CCSD(T)": 1.8}], "agreement": {"margin": 0.5, "all methods": {"on_each_member's_sign": {"agree": 14, "disagree": 0, "too_close_to_tell": 1}, "on_each_pair's_order": {"agree": 90, "disagree": 6, "too_close_to_tell": 9}}, "PBE0-D3(BJ) against ωB97M-V": {"on_each_member's_sign": {"agree": 15, "disagree": 0}, "on_each_pair's_order": {"agree": 96, "disagree": 1, "too_close_to_tell": 8}, "mean_difference": 0.713, "mean_absolute_difference_as_percent_of_the_mean_size": 10.0, "mean_absolute_difference_in_changes_between_members_as_percent_of_their_mean_size": 9.5}, "r²SCAN-D4 against ωB97M-V": {"on_each_member's_sign": {"agree": 14, "disagree": 0, "too_close_to_tell": 1}, "on_each_pair's_order": {"agree": 93, "disagree": 3, "too_close_to_tell": 9}, "mean_difference": 0.34, "mean_absolute_difference_as_percent_of_the_mean_size": 10.0, "mean_absolute_difference_in_changes_between_members_as_percent_of_their_mean_size": 15.6}, "LC-ωPBE-D3(BJ) against ωB97M-V": {"on_each_member's_sign": {"agree": 15, "disagree": 0}, "on_each_pair's_order": {"agree": 98, "disagree": 0, "too_close_to_tell": 7}, "mean_difference": 0.773, "mean_absolute_difference_as_percent_of_the_mean_size": 11.9, "mean_absolute_difference_in_changes_between_members_as_percent_of_their_mean_size": 10.8}, "CCSD(T) against ωB97M-V": {"on_each_member's_sign": {"agree": 12, "disagree": 0}, "on_each_pair's_order": {"agree": 60, "disagree": 0, "too_close_to_tell": 6}, "mean_difference": 0.308, "mean_absolute_difference_as_percent_of_the_mean_size": 7.7, "mean_absolute_difference_in_changes_between_members_as_percent_of_their_mean_size": 14.5}}}, {"quantity": "the product's shortest bond from the centre to that ligand, in Å", "methods_and_checks": ["B3LYP-D4 in C-PCM water, with no outer waters. Each species' form was chosen by ωB97M-V, allowing for outer waters, and so needn't be its lowest without them, or in another method."], "members": [{"member": "1-hydroxyethane-1,1-diphosphonate, as C₂H₈O₇P₂", "note": "In [Sn(C₂H₆O₇P₂)(OH)₂(H₂O)₂].", "B3LYP-D4": 2.083}, {"member": "acetate, as C₂H₄O₂", "note": "In [Sn(C₂H₃O₂)(OH)₃(H₂O)₂].", "B3LYP-D4": 2.112}, {"member": "acetylacetonate, as C₅H₈O₂", "note": "In [Sn(C₅H₇O₂)(OH)₃(H₂O)].", "B3LYP-D4": 2.11}, {"member": "ammonia, as NH₃", "note": "In [Sn(NH₃)(OH)₄(H₂O)].", "B3LYP-D4": 2.241}, {"member": "catecholate, as C₆H₆O₂", "note": "In [Sn(C₆H₄O₂)(OH)₂(H₂O)₂].", "B3LYP-D4": 2.064}, {"member": "citrate, as C₆H₈O₇", "note": "In [Sn(C₆H₆O₇)(OH)₂(H₂O)₂].", "B3LYP-D4": 2.048}, {"member": "ethylenediaminetetraacetate, as C₁₀H₁₆N₂O₈", "note": "In [Sn(C₁₀H₁₂N₂O₈)(H₂O)₂].", "B3LYP-D4": 2.119}, {"member": "fluoride, as HF", "note": "In [SnF(OH)₃(H₂O)₂].", "B3LYP-D4": 2.007}, {"member": "glycinate, as C₂H₅NO₂", "note": "In [Sn(C₂H₄NO₂)(OH)₃(H₂O)].", "B3LYP-D4": 2.133}, {"member": "hydroxylamine, as NH₂OH", "note": "In [Sn(NH₂OH)(OH)₄(H₂O)].", "B3LYP-D4": 2.305}, {"member": "malonate, as C₃H₄O₄", "note": "In [Sn(C₃H₂O₄)(OH)₂(H₂O)₂].", "B3LYP-D4": 2.075}, {"member": "oxalate, as C₂H₂O₄", "note": "In [Sn(C₂O₄)(OH)₂(H₂O)₂].", "B3LYP-D4": 2.104}, {"member": "peroxide, as H₂O₂", "note": "In [Sn(HO₂)(OH)₃(H₂O)₂].", "B3LYP-D4": 2.089}, {"member": "phosphate, as H₃PO₄", "note": "In [Sn(H₂PO₄)(OH)₃(H₂O)₂].", "B3LYP-D4": 2.089}, {"member": "silicate, as H₄SiO₄", "note": "In [Sn(H₃SiO₄)(OH)₃(H₂O)₂].", "B3LYP-D4": 2.033}]}]}